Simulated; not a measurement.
{"formula": "(SeCl3)(AsF6)", "space_group": "P2_1/c", "property": "electric field gradients and quadrupole couplings", "method": {"name": "r²SCAN+rVV10", "program": "dft", "known_error": "In our tests on 74 crystals, 83 quadrupole couplings of various elements lay typically 10% from the measured ones, and within 25% four times in five, though small ones can be far off."}, "notes": ["The gradients are for atoms at rest. Vzz is the tensor's principal value of largest size. A coupling is the size of eQVzz/h, for the isotope's tabulated quadrupole moment Q (Stone, IAEA, INDC(NDS)-0833, 2021). A site's number counts its element's sites in the structure's order.", "The remaining notes are on the crystal's structure and ground state.", "In a crystal of molecules, the gap in r²SCAN+rVV10 was typically 35 to 45% narrower than by G₀W₀ in our tests."], "structure": {"cell": {"a": 7.451, "b": 9.165, "c": 11.844, "beta": 100.19}, "sites": [["As", "4e", 0.1906, 0.2459, 0.0734], ["Se", "4e", 0.1778, 0.6758, 0.6913], ["Cl", "4e", 0.2096, 0.61, 0.26], ["Cl", "4e", 0.2816, 0.5499, 0.8392], ["Cl", "4e", 0.406, 0.6715, 0.605], ["F", "4e", 0.0231, 0.6937, 0.9978], ["F", "4e", 0.0919, 0.0759, 0.0933], ["F", "4e", 0.1332, 0.1961, 0.7029], ["F", "4e", 0.236, 0.1837, 0.9428], ["F", "4e", 0.2844, 0.086, 0.5534], ["F", "4e", 0.3984, 0.1828, 0.1439]], "relaxed_in": "r²SCAN+rVV10", "starting_structure": "a measured one from the Crystallography Open Database"}, "values": {"sites": {"As": {"Vzz_1e21_V_per_m2": -0.44, "asymmetry": 0.16, "isotope": "75As", "quadrupole_coupling_size_MHz": 3.32, "highest_NQR_line_MHz": 1.67}, "Se": {"Vzz_1e21_V_per_m2": -26.5, "asymmetry": 0.04}, "Cl1": {"Vzz_1e21_V_per_m2": 37.8, "asymmetry": 0.02, "Vzz_axis": "towards a neighbouring Se", "isotope": "35Cl", "quadrupole_coupling_size_MHz": 74.7, "highest_NQR_line_MHz": 37.3}, "Cl2": {"Vzz_1e21_V_per_m2": 37.7, "asymmetry": 0.01, "Vzz_axis": "towards a neighbouring Se", "isotope": "35Cl", "quadrupole_coupling_size_MHz": 74.4, "highest_NQR_line_MHz": 37.2}, "Cl3": {"Vzz_1e21_V_per_m2": 38.7, "asymmetry": 0.02, "Vzz_axis": "towards a neighbouring Se", "isotope": "35Cl", "quadrupole_coupling_size_MHz": 76.5, "highest_NQR_line_MHz": 38.2}, "F1": {"Vzz_1e21_V_per_m2": 18.8, "asymmetry": 0.12}, "F2": {"Vzz_1e21_V_per_m2": 19.2, "asymmetry": 0.11}, "F3": {"Vzz_1e21_V_per_m2": 19.6, "asymmetry": 0.06}, "F4": {"Vzz_1e21_V_per_m2": 19.2, "asymmetry": 0.06}, "F5": {"Vzz_1e21_V_per_m2": 20.1, "asymmetry": 0.04}, "F6": {"Vzz_1e21_V_per_m2": 19.9, "asymmetry": 0.01}}}, "ground_state": {"method": "r²SCAN+rVV10", "program": "dft", "energy_above_hull_meV_per_atom": 0, "magnetic_order": "none"}, "notes_on_the_results": {"notes": ["By Löwdin's projections, Cl1's p orbital along the axis of Vzz holds 1.27 electrons, and the two across it 1.91 each on average; Cl2's p orbital along the axis of Vzz holds 1.26 electrons, and the two across it 1.91 each on average; Cl3's p orbital along the axis of Vzz holds 1.25 electrons, and the two across it 1.92 each on average. These counts move charge from anions to cations, so they compare only between sites with like neighbours, and to about 0.03 electron. In our tests such counts followed large changes of a gradient, but not always those of about 10%.", "The remaining notes are on the crystal's structure and ground state.", "Its volume ends 6% smaller than in the measured structure from which it began. The calculation leaves out thermal and zero-point expansion."]}, "run_times": {"this_property": ["r²SCAN+rVV10 single point with electric field gradients (44 atoms, 60 k-points): 35 s on 16 vCPUs (Intel Xeon).", "r²SCAN+rVV10 single point (44 atoms, 60 k-points): 84 s on 16 vCPUs (Intel Xeon).", "Together these used 32 vCPU-minutes."]}}